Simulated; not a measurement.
{"material": "amorphous Ge₅₀Si₁₄Se₃₆", "nominal_atomic_percent": {"Ge": 50.0, "Se": 36.0, "Si": 14.0}, "how_its_cells_were_made": "A learned potential (a NEP) cooled 6 melts of about 100 atoms (starting temperature 1200 K) at 0.7 K/ps, under 0.3 GPa, and another, PET-MAD, annealed them. VASP, in r²SCAN+rVV10 without spin, then relaxed each glass's atoms and volume at 0 K. The melts were cooled under a load, which was chosen to bring six trial glasses near their measured densities. So fast a quench leaves more disorder than a real glass has, and the composition may really crystallise or unmix.", "cell": "Number 1 of 6. One cell's values scatter about the glass's.", "atoms_in_the_cell": {"Ge": 50, "Se": 36, "Si": 14}, "structure": {"method": "A learned potential's quench, last relaxed in r²SCAN+rVV10 by our DFT code.", "cubic_cell_side_angstrom": 13.522, "positions_angstrom": {"Ge": [[12.59, 1.55, 8.93], [7.13, 7.19, 10.4], [6.61, 3.47, 8.54], [8.66, 7.38, 4.91], [0.24, 3.08, 1.71], [0.37, 11.43, 5.48], [6.36, 13.43, 2.48], [10.56, 1.81, 12.23], [1.1, 1.01, 0.55], [11.89, 6.78, 0.41], [7.74, 8.68, 0.92], [4.0, 5.93, 5.31], [9.55, 3.79, 13.32], [5.94, 10.08, 4.55], [13.12, 4.82, 3.63], [10.56, 9.11, 11.28], [10.89, 5.71, 10.18], [4.21, 4.71, 2.54], [13.07, 7.66, 5.82], [8.2, 5.84, 6.76], [4.99, 4.05, 12.06], [7.21, 4.53, 13.38], [6.7, 4.75, 2.25], [8.43, 9.75, 5.44], [12.09, 4.18, 5.84], [0.18, 5.13, 13.5], [0.39, 10.32, 13.39], [11.27, 6.02, 2.62], [9.8, 3.93, 6.94], [10.08, 3.81, 2.22], [11.28, 10.44, 8.1], [13.5, 2.46, 6.84], [9.27, 0.46, 10.54], [10.08, 6.02, 12.46], [10.39, 0.64, 8.21], [0.23, 10.03, 10.77], [10.5, 10.07, 3.78], [12.51, 11.8, 3.46], [11.02, 7.72, 4.38], [9.06, 9.38, 7.97], [5.18, 11.32, 2.5], [7.82, 6.86, 12.75], [13.11, 4.57, 11.15], [9.03, 12.34, 1.0], [7.32, 7.07, 2.86], [11.7, 9.21, 0.06], [9.01, 7.05, 8.8], [0.77, 12.26, 1.56], [0.73, 0.1, 6.51], [9.86, 10.0, 1.44]], "Se": [[8.39, 11.7, 11.41], [7.25, 1.71, 10.74], [11.12, 0.34, 0.59], [5.2, 7.84, 3.8], [2.64, 3.4, 11.3], [6.12, 4.74, 6.28], [4.64, 1.88, 8.47], [4.18, 10.32, 6.15], [6.89, 12.47, 8.07], [2.17, 3.5, 6.9], [11.8, 0.59, 4.08], [1.58, 10.02, 8.71], [5.87, 9.27, 9.99], [3.04, 0.24, 5.96], [4.28, 5.85, 0.27], [8.18, 3.35, 3.51], [8.53, 12.95, 3.31], [5.3, 1.5, 3.84], [12.59, 7.99, 10.38], [4.63, 12.57, 11.05], [3.95, 9.69, 12.91], [10.65, 12.31, 6.75], [9.94, 3.62, 9.36], [6.69, 0.7, 0.2], [11.64, 11.31, 10.35], [8.94, 1.72, 6.62], [3.5, 1.07, 0.42], [1.75, 2.15, 3.47], [0.56, 13.22, 8.84], [12.87, 5.87, 7.52], [2.4, 7.19, 11.12], [2.09, 9.22, 2.85], [1.1, 6.55, 4.34], [0.56, 0.46, 11.83], [5.46, 5.42, 10.02], [3.07, 7.14, 7.4]], "Si": [[3.72, 2.32, 2.34], [1.7, 5.17, 10.28], [7.54, 10.68, 9.35], [11.64, 1.95, 2.27], [12.72, 2.2, 11.21], [1.73, 5.45, 7.96], [2.73, 11.71, 5.05], [2.15, 8.84, 0.6], [6.34, 12.23, 12.58], [13.43, 9.78, 7.15], [5.82, 0.35, 9.57], [2.13, 6.59, 13.32], [5.9, 10.29, 0.49], [2.8, 11.45, 2.73]]}}, "density": {"method": "The volume that VASP's r²SCAN+rVV10 gave after the learned potential's quench.", "known_error": "It was about 4% under the measured density in 32 chalcogenide glasses and films.", "g_per_cm3": 4.61}, "thermal_conductivity": {"method": "Calculated by the harmonic theory of Allen and Feldman, in r²SCAN+rVV10 without spin, by our plane-wave PAW DFT code. That relaxed the cell's atoms again at its volume, to 0.003 eV/Å, and found its force constants by perturbation theory, at 300 eV and Γ. They were interpolated to 4×4×4 wavevectors. The long-ranged forces of the Born charges are left out in this cell, where the filled and empty levels at that k-point, which may be a defect's, lie within 0.5 eV, and the levels there are smeared by 0.05 eV. A mode's diffusivity sums its couplings to the others by the heat flux, and we gave that sum's delta function a Gaussian's standard deviation of 0.52 meV, which is four spacings of the lower half of the modes. The modes have Bose–Einstein statistics, and the structure is frozen at every temperature. Anharmonicity, the long free paths of sound waves, any electrons' heat and a film's interfaces are left out.", "known_error": "It usually reads low, and it failed its check on changes. For about 35 chalcogenide glasses and films at room temperature, it gave a median of about 0.75 of the measured value, and 0.6 to 1.15 for eight in ten. Most bulk selenides read about 0.7, as did Ge₂Sb₂Te₅, the best-measured film, while one laboratory's films and two Te-rich glasses mostly read high. It followed the changes among bulk Ge–Ga–Se glasses, but among like tellurides it did worse than assuming none. Other temperatures are unchecked, and many such glasses soften or crystallise below 600 K.", "at_300_k_w_per_m_k": 0.256, "along_x_y_and_z_at_300_k_w_per_m_k": [0.251, 0.268, 0.248], "by_temperature_w_per_m_k": {"100 K": 0.22, "150 K": 0.24, "200 K": 0.249, "250 K": 0.253, "300 K": 0.256, "400 K": 0.258, "500 K": 0.26, "600 K": 0.26}}, "run_times": ["r²SCAN+rVV10 relaxation, perturbation theory and Allen–Feldman sums in our DFT code (100 atoms): 798 s on 16 vCPUs (AMD EPYC)."]}